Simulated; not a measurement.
{"formula": "VCrC", "space_group": "Fdd2", "property": "relaxed structure and formation energy", "method": {"name": "r²SCAN", "program": "dft", "known_error": "On magnetic metals in our tests, it missed measured formation enthalpies by 0.08 eV per atom and volumes by 2% on average. Its competing phases and elements may have used any of our builds. Put on one zero, their energies agreed within 0.13 meV per atom in nine of ten, but about one magnetic run in fifty ended in another state."}, "notes": ["A learned potential took the relaxation's first steps, and DFT finished it. No distortion of lower symmetry was looked for, except any that an order of spins or orbitals brings, so the crystal may be unstable against one.", "The hull is built from a list of measured and predicted phases of these elements, in the same method. Most of those were relaxed by a learned potential and then loosely by DFT, which in a few left the potential's cell as it was.", "In our tests the cohesive energies of 22 transition metals missed by 0.4 eV per atom on average, and a compound carries its elements' errors in proportion.", "The states at the Fermi level are averaged over about 0.1 eV.", "The formation energy is relative to bcc V, antiferromagnetic bcc Cr and graphite.", "r²SCAN puts the magnetic metals Cr, Fe and Co too low in energy beside many of their compounds, so one that has been made can seem unstable, most of all where that element is among its competing phases. In our tests, the formation energies of CoSb, Co₂P, Zr₂Co, HfCo₂, FeGe, FeSi and Cr₃Si lay about 0.1 to 0.2 eV per atom above measured ones, but those of Pt's alloys with Cr or Fe (CrPt₃, FePt, FePt₃ and Fe₃Pt) lay about as far below.", "r²SCAN can give a metal moments that are too large, or that the real one lacks, and can choose the wrong order."], "structure": {"cell": {"a": 8.854, "b": 9.872, "c": 5.708}, "sites": [["V", "16b", 0.1202, 0.0763, 0], ["Cr", "16b", 0.1205, 0.0757, 0.4949], ["C", "16b", 0.0003, 0.2468, 0.4982]], "relaxed_in": "r²SCAN", "before_relaxation": {"source": "a calculated one from the Alexandria database", "space_group": "Fdd2", "cell": {"a": 8.847, "b": 9.859, "c": 5.702}, "sites": [["V", "16b", 0.1196, 0.078, 0], ["Cr", "16b", 0.1211, 0.0746, 0.4928], ["C", "16b", 0.0006, 0.2444, 0.4962]]}}, "values": {"formation_energy_eV_per_atom": -0.273, "energy_above_hull_meV_per_atom": 132, "cohesive_energy_eV_per_atom": 5.53, "band_gap_eV": 0.0, "states_at_fermi_level_per_eV_per_atom": 0.58, "unenhanced_sommerfeld_coefficient_mJ_per_K2_per_mol_of_atoms": 1.36, "density_g_per_cm3": 6.12, "volume_Å3_per_atom": 10.39, "magnetic_order": "antiferromagnetic", "kind_of_order_is_decided_in_this_method": true, "net_moment_μB_per_formula_unit": 0.0, "dimensions_of_bonding": 3, "is_polar": true, "nearest_neighbours_Å": {"Cr–C": 1.97, "V–C": 1.98}, "neighbours": {"V": "3 C (2 at 1.98 and 1 at 2.05 Å), 5 V (1 at 2.61, 2 at 2.80 and 2 at 2.85 Å) and 7 Cr at 2.74 to 2.88 Å", "Cr": "3 C (1 at 1.97, 1 at 1.98 and 1 at 2.00 Å), 5 Cr (1 at 2.61, 2 at 2.81 and 2 at 2.85 Å) and 7 V at 2.74 to 2.88 Å", "C": "3 Cr (1 at 1.97, 1 at 1.98 and 1 at 2.00 Å) and 3 V (2 at 1.98 and 1 at 2.05 Å) [CCr₃V₃ octahedron]"}, "lowest_mixture_of_other_formulas": [{"formula": "V6C5", "space_group": "P3_112", "share_of_atoms": 0.611, "formation_energy_eV_per_atom": -0.662, "structure_is_from": "the Materials Project"}, {"formula": "Cr", "share_of_atoms": 0.25}, {"formula": "Cr3C2", "space_group": "Pnma", "share_of_atoms": 0.139, "formation_energy_eV_per_atom": -0.004, "structure_is_from": "the Materials Project"}], "energy_above_that_mixture_meV_per_atom": 132}, "notes_on_the_results": {"notes": ["Through its 3 C, V shares an edge with 1 Cr, and corners with 6 V (V–C–V 88 to 178°) and 7 Cr. Through its 3 C, Cr shares an edge with 1 V, and corners with 7 V and 6 Cr (Cr–C–Cr 90 to 178°).", "Another structure of this formula, one from the Materials Project in space group P2_12_12, lies 3 meV per atom below the crystal, which counts as a tie, and its volume is about 2% smaller."]}, "run_times": {"relaxation_and_ground_state": ["The learned potential PET-OMat, first guess at the structure, which DFT may not use (12 atoms): 8 s on 4 vCPUs (Intel Xeon).", "r²SCAN single point, 6 runs (12 atoms): from 15 s (256 k-points, light settings) to 44 s (256 k-points, spin-polarised, light settings) on 4 vCPUs (AMD EPYC), summing to 2.8 min.", "r²SCAN single point, 16 runs (spin-polarised): from 11 s (12 atoms, 256 k-points, light settings) to 55 s (24 atoms, 128 k-points, light settings) on 16 vCPUs (AMD EPYC), summing to 7.1 min.", "r²SCAN relaxation, 7 runs (12 atoms): from 14 s (7×7×7 k-mesh, 6 steps) to 47 s (256 k-points, spin-polarised, 10 steps) on 16 vCPUs (AMD EPYC), summing to 4.0 min.", "r²SCAN single point with band energies (12 atoms, 720 k-points, bands at 528 k-points, spin-polarised): 78 s on 16 vCPUs (AMD EPYC).", "Together these used 3.5 vCPU-hours."]}}